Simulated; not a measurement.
{"formula": "La6AgTe5", "space_group": "C2/m", "property": "plasma frequency and Fermi velocity", "method": {"name": "r²SCAN+rVV10", "program": "The DFT code and BoltzTraP2 26.3.1", "known_error": "In our tests on 28 metals, its plasma frequencies missed the measured ones by 13% in the median and were mostly too high, most of all in the magnets Fe and FeSn, at 1.7 and 2.6 times the measured."}, "notes": ["BoltzTraP2 interpolated the bands from 1106 irreducible k-points. The sums over the Fermi surface are at 300 K, without spin–orbit coupling. The plasma frequency is Drude's, unscreened. All electrons are taken to have one mean free path λ, which isn't calculated. Correlations that make electrons heavier are left out."], "values": {"plasma_frequency_eV": 2.02, "rms_fermi_velocity_1e5_m_per_s": 2.95, "resistivity_times_mean_free_path_1e-16_ohm_m2": 38.6, "lowest_plasma_frequency_eV": 1.88, "highest_plasma_frequency_eV": 2.14, "resistivity_times_mean_free_path_along_best_axis_1e-16_ohm_m2": 34.1, "resistivity_times_mean_free_path_along_worst_axis_1e-16_ohm_m2": 43.8}, "structure": {"cell": {"a": 7.897, "b": 13.636, "c": 7.879, "beta": 109.54}, "sites": [["Ag", "2a", 0, 0, 0], ["La", "4i", 0.2434, 0, 0.7504], ["La", "8j", 0.2436, 0.1639, 0.2437], ["Te", "2d", 0, 0.5, 0.5], ["Te", "4g", 0, 0.3351, 0], ["Te", "4h", 0, 0.1719, 0.5]], "relaxed_in": "r²SCAN+rVV10", "starting_structure": "a calculated one from the Alexandria database"}, "ground_state": {"method": "r²SCAN+rVV10", "program": "dft", "energy_above_hull_meV_per_atom": 13, "magnetic_order": "none"}, "notes_on_the_results": {"notes": ["The plasma frequency is 2.14 eV at 3° from [101], 2.02 at 3° from [10−1] and 1.88 along b, with a root mean square of 2.02. On their own k-mesh, these sums have 0.59 states per eV and atom at the Fermi level.", "The resistivity times λ is 34.1 × 10⁻¹⁶ Ω m² at 2° from [101], 39.2 at 2° from [10−1] and 43.8 along b, with a harmonic mean of 38.6."]}, "run_times": {"this_property": ["r²SCAN+rVV10 single point with band energies, 7 runs (12 atoms, 5×5×5 k-mesh): from 12 s (bands at 64 k-points) to 93 s (bands at 1,106 k-points) on 16 vCPUs (AMD EPYC), summing to 4.8 min.", "BoltzTraP2, band interpolation and Boltzmann transport, 4 runs (12 atoms): from 3 s (8 bands, 64 irreducible k-points) to 7 s (8 bands, 1,106 irreducible k-points) on 4 vCPUs (AMD EPYC), summing to 17 s.", "Together these used 78 vCPU-minutes."]}}